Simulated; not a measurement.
{"formula": "La2Pt6SiB", "space_group": "I4mm", "property": "relaxed structure and formation energy", "method": {"name": "r²SCAN", "program": "our DFT code", "known_error": "On alloys and other crystals with few anions or none in our tests, it missed measured formation enthalpies by 0.05 eV per atom and volumes by 1.5% on average. Its competing phases and elements may have used any of our builds. Put on one zero, their energies agreed within 0.13 meV per atom in nine of ten, but about one magnetic run in fifty ended in another state."}, "notes": ["A learned potential took the relaxation's first steps, and DFT finished it. No distortion of lower symmetry was looked for, except any that an order of spins or orbitals brings, so the crystal may be unstable against one.", "The values with spin–orbit coupling rest on a further run, with no atom moved. All the others leave it out. In our tests on six compounds, our DFT code and VASP differed by 0.01 eV per atom on average in the coupling's effect on the formation energy.", "The hull is built from a list of measured and predicted phases of these elements, in the same method. Most of those were relaxed by a learned potential and then loosely by DFT, which in a few left the potential's cell as it was.", "In our tests the cohesive energies of 22 transition metals missed by 0.4 eV per atom on average, and a compound carries its elements' errors in proportion.", "The states at the Fermi level are averaged over about 0.1 eV.", "A label such as Pt1 counts that element's sites, in the structure's order.", "Our list of phases has no other structure of this formula, so none was compared."], "structure": {"cell": {"a": 5.798, "c": 10.621}, "sites": [["La", "4b", 0, 0.5, 0], ["Pt", "2a", 0, 0, 0.0571], ["Pt", "2a", 0, 0, 0.5672], ["Pt", "8c", 0.2407, 0.2407, 0.7531], ["Si", "2a", 0, 0, 0.3508], ["B", "2a", 0, 0, 0.8573]], "relaxed_in": "r²SCAN", "before_relaxation": {"source": "a calculated one from the Alexandria database", "space_group": "I4mm", "cell": {"a": 5.823, "c": 10.706}, "sites": [["La", "4b", 0, 0.5, 0], ["Pt", "2a", 0, 0, 0.0547], ["Pt", "2a", 0, 0, 0.5679], ["Pt", "8c", 0.2413, 0.2413, 0.7531], ["Si", "2a", 0, 0, 0.3527], ["B", "2a", 0, 0, 0.8555]]}}, "values": {"formation_energy_eV_per_atom": -1.058, "energy_above_hull_meV_per_atom": 20, "cohesive_energy_eV_per_atom": 6.34, "band_gap_eV": 0.0, "states_at_fermi_level_per_eV_per_atom": 0.45, "unenhanced_sommerfeld_coefficient_mJ_per_K2_per_mol_of_atoms": 1.06, "density_g_per_cm3": 13.83, "volume_Å3_per_atom": 17.85, "magnetic_order": "none", "formation_energy_with_spin_orbit_eV_per_atom": -1.02, "band_gap_with_spin_orbit_eV": 0.0, "states_at_fermi_level_with_spin_orbit_per_eV_per_atom": 0.4, "dimensions_of_bonding": 3, "is_polar": true, "nearest_neighbours_Å": {"Pt–B": 2.12, "Pt–Si": 2.3, "La–Pt": 2.96}, "neighbours": {"La": "12 Pt at 2.96 to 3.38 Å, 2 B at 3.27 Å and 2 Si at 3.30 Å", "Pt1": "1 B at 2.12 Å, 4 La at 2.96 Å and 4 Pt at 2.98 Å", "Pt2": "1 Si at 2.30 Å, 4 Pt at 2.79 Å and 4 La at 2.99 Å", "Pt3": "1 B at 2.26 Å, 1 Si at 2.37 Å (B–Pt–Si 125°), 6 Pt (3 at 2.79, 1 at 2.98 and 2 at 3.01 Å) and 4 La (2 at 3.33 and 2 at 3.38 Å)", "Si": "5 Pt (1 at 2.30 and 4 at 2.37 Å) and 4 La at 3.30 Å [1 more Pt at 3.12 Å]", "B": "5 Pt (1 at 2.12 and 4 at 2.26 Å) and 4 La at 3.27 Å"}, "lowest_mixture_of_other_formulas": [{"formula": "LaPt3B", "space_group": "P4mm", "share_of_atoms": 0.5, "formation_energy_eV_per_atom": -0.98, "structure_is_by_analogy": true}, {"formula": "LaPt3Si", "space_group": "P4mm", "share_of_atoms": 0.5, "formation_energy_eV_per_atom": -1.175, "structure_is_from": "the Materials Project"}], "energy_above_that_mixture_meV_per_atom": 20}, "notes_on_the_results": {"notes": ["The formation energy is relative to double hcp La, fcc Pt, diamond Si and α-rhombohedral B.", "No lower state came from starting with parallel spins."]}, "run_times": {"relaxation_and_ground_state": ["The learned potential PET-MAD, first guess at the structure, which DFT may not use (10 atoms): 17 s on 4 vCPUs (Intel Xeon).", "Our DFT code, r²SCAN single point, 5 runs (10 atoms): from 11 s (200 k-points, light settings) to 34 s (600 k-points) on 4 vCPUs (AMD EPYC), summing to 1.7 min.", "Our DFT code, r²SCAN relaxation (10 atoms, 245 k-points, 4 steps): 9 s on 16 vCPUs (AMD EPYC).", "Our DFT code, r²SCAN single point with band energies (10 atoms, 245 k-points, bands at 114 k-points): 10 s on 16 vCPUs (AMD EPYC).", "Our DFT code, r²SCAN single point with density of states (10 atoms, 5×5×5 k-mesh, 10×10×10 k-mesh for the density of states): 26 s on 4 vCPUs (AMD EPYC).", "Our DFT code, r²SCAN+SOC single point with density of states (10 atoms, 5×5×5 k-mesh, 10×10×10 k-mesh for the density of states): 30 s on 16 vCPUs (AMD EPYC).", "Together these used 23 vCPU-minutes."]}}